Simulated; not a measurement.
{"formula": "PdAuZnGa", "space_group": "F-43m", "property": "orbital make-up of the electronic states", "method": {"name": "r²SCAN, with Löwdin's projections of the states", "program": "our DFT code", "known_error": "In our tests on 61 crystals, our DFT code and VASP agreed within 0.05 eV on a centre and 1 point on a share nine times in ten, but another choice of orbitals often changes a share by 10 to 60% of itself, and typically moves a centre by 0.1 eV, or by 0.3 for an early metal's d and 0.7 for a metal's p."}, "notes": ["Our DFT code projects the states on free atoms' orbitals, made orthogonal by Löwdin's method, and our own script averages over energy, so counts and shares are approximate.", "A shell's centre is the mean energy of the middle 80% of its filled states, over all its element's atoms, and its marks are the means around their 10% and 90% points. Its count includes its share of the bonds, so a formally empty shell has one too.", "In our tests against measurement (in arXiv:1505.05245 and arXiv:2007.11150), r²SCAN put the d states of Zn and Cd 1.6 to 3.2 eV too high.", "Energies are from the Fermi level, and states are counted down to −12 eV, or −17 for Zn 3d, Ga 4s and Ga 4p. A shell may have gaps between its marks, so its centre is a mean and needn't be a level. Weight in a distant band can pull a mark far out, and the centre too.", "Densities of states are of both spins, and are converged to about 5%, except beside narrow peaks and in dips. Those at the Fermi level are averaged over about 0.1 eV, so beside a steep edge they take in its tail.", "The rest of the states lies in shells that aren't named, such as most elements' outer s, or in no orbital, as between the atoms. Most metals' empty p shells aren't projected on, so their neighbours' counts and shares take in part of that weight.", "These states are calculated without spin–orbit coupling, which would split Au 5d."], "structure": {"cell": {"a": 6.222}, "sites": [["Pd", "4a", 0, 0, 0], ["Au", "4b", 0.5, 0.5, 0.5], ["Zn", "4c", 0.25, 0.25, 0.25], ["Ga", "4d", 0.75, 0.75, 0.75]], "relaxed_in": "r²SCAN", "starting_structure": "a calculated one from the Alexandria database"}, "values": {"filled_shells": {"Pd 4d": {"electrons_per_atom": 9.5, "centre_eV": -3.34, "lower_mark_eV": -5.6, "upper_mark_eV": -1.8}, "Au 5d": {"electrons_per_atom": 9.6, "centre_eV": -5.53, "lower_mark_eV": -7.3, "upper_mark_eV": -3.5}, "Zn 3d": {"electrons_per_atom": 10.0, "centre_eV": -7.92, "lower_mark_eV": -8.2, "upper_mark_eV": -6.8}, "Ga 4s": {"electrons_per_atom": 1.3, "centre_eV": -7.41, "lower_mark_eV": -9.9, "upper_mark_eV": -1.7}, "Ga 4p": {"electrons_per_atom": 2.7, "centre_eV": -4.14, "lower_mark_eV": -8.0, "upper_mark_eV": -0.6}}, "states_at_the_fermi_level_per_eV_per_atom": 0.28, "mean_states_per_eV_per_atom_in_ranges_from_the_fermi_level": {"−1.5 to 0 eV": 0.4, "−0.3 to 0 eV": 0.29, "0 to 0.3 eV": 0.28, "0 to 1.5 eV": 0.24}, "shares_at_the_fermi_level_percent": {"Ga 4p": 34, "Pd 4d": 19, "Ga 4s": 10, "Au 5d": 7, "Zn 3d": 1, "the rest": 28}, "states_at_the_fermi_level_per_eV_per_atom_of_its_element": {"Pd 4d": 0.22, "Au 5d": 0.084, "Zn 3d": 0.008, "Ga 4s": 0.12, "Ga 4p": 0.39}}, "ground_state": {"method": "r²SCAN", "program": "our DFT code", "energy_above_hull_meV_per_atom": 87, "magnetic_order": "none"}, "notes_on_the_results": {"notes": ["Within 1.5 eV of the Fermi level the density of states, per eV and atom and averaged over about 0.1 eV, is highest (0.62) at −1.40 eV. It stays above half of that from −1.58 to −0.33 eV, which reaches beyond those 1.5 eV. Within 1.5 eV of the Fermi level it is lowest (0.16) at the upper end of that range."]}, "run_times": {"this_property": ["Our DFT code, r²SCAN single point with density of states (4 atoms, 10×10×10 k-mesh, 18×18×18 k-mesh for the density of states): 15 s on 4 vCPUs (AMD EPYC)."]}}